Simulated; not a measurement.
{"capacitor": "A film of polar (Pca2₁) ZrO₂ (111), 6 cation planes thick, at the polar bulk's lattice, between Ru(0001) electrodes, with 1 O added for each outermost cation at the top face", "model": "It's a periodic stack at 0 K, which starts as one domain with abrupt, coherent interfaces, though the search may move their outermost anions. One slab of the electrode joins the film's top to the next image's bottom, which shorts the capacitor. The cell's area is 45.7 Å², each plane has 4 of the film's cations, and the electrodes are strained onto it. Unless a change is named, the film starts stoichiometric, with each face ending in a whole plane of O, one for each outermost cation. Its polar axis is at about 55° to its normal. Polarisation is counted from the cubic fluorite's, with every O kept between its two planes of cations.", "method": "Plane-wave PAW DFT in VASP 6.6.1 at 520 eV, with 4 irreducible k-points, Gaussian smearing of 0.15 eV and no spin. For each face the learned potential PET-MAD proposed structures, from a basin-hopping search of the registry and the outermost atoms' places, at one orientation of the electrode. Where it found several low ones, they were ranked by three DFT steps each, in a film of 4 cation planes whose middle was held as in the bulk. The whole stack's atoms and its third cell vector were then relaxed in r²SCAN+rVV10, with PET-MAD proposing the steps. Every other method is a single point on that structure. A barrier is the distance from the Fermi level to the film's band edge, extrapolated to its outermost cations along the straight line of the electrostatic potential at its middle's atoms, whose slope is the field. In a polar (001) fluorite that line is fitted with a tail from each face, which falls to 31% a plane, so its field is the one that the middle would have without the faces' distortions. r²SCAN+rVV10's edges are those of a crystal that repeats the film's middle, on a Γ-centred mesh and without spin–orbit coupling. Each other method's edges are those, moved by its difference from r²SCAN+rVV10 in the bulk. r²SCAN+rVV10, PBEsol, LDA and RPBE, whose gaps are too small, are each self-consistent in the whole stack, as is TASK, whose gap is wider. The values with HSE06's edges keep r²SCAN+rVV10's potential and Fermi level in the stack. The polarisation is the Berry phase of the crystal that repeats the middle, and the displacement field adds the electrons' response to the film's field, by PBEsol's optical permittivity. A layer's offset is null where it lacks a fifth or more of the bulk's anions. A contact is a pair within 1.2 times the sum of its covalent radii, and isn't a bond where anions lie between two metals.", "known_errors": "These ideal interfaces miss our marks against measured ones, which are rough, oxidised and full of defects. Our 52 barriers with HSE06's edges are a mean of 0.6 eV (28%) off, counting three that we couldn't calculate as wholly wrong, and their changes between electrodes 0.47 eV (94%), with 71% of signs right. In GaN the Fermi level always came out too near the valence band, by up to 1.2 eV. In our own tests, HSE06 in the whole stack differed from its edges alone by a mean of 0.15 eV, and by up to 0.7 (25%). An electrode twice as thick moved two stacks' barriers by up to 0.07 eV (3%), and Quantum ESPRESSO matched VASP's PBEsol barriers to a mean of 0.01 eV (under 1%). The barriers' changes on switching also miss our mark. Eight are a mean of 0.7 eV (130%) from measured ones, which is worse than guessing no change. SrRuO₃'s screening length on BaTiO₃ is 2.1 and 3.4 times two measured ones. An electrode twice as thick moved two stacks' changes by 0.05 eV (14 and 10%). The four built-in voltages that we checked against measurements were a mean of 1.3 V (about 190%) off, and two had the wrong sign. These energies have no measured values to be checked against. Faces of nearly the same energy can have very different barriers, and the search can miss a lower one. Between HfO₂, Hf₀.₅Zr₀.₅O₂ and ZrO₂ on one electrode, beyond the usual shift between those films, 30% of the barriers differed by over 0.25 eV (14% of their mean), and the worst by 2.5 eV, which can reverse the change on switching. So such a difference may come from the face that was found, and not from the film or electrode.", "the_film's_bulk": {"lattice": "stress-free", "atoms_in_its_cell": 12, "that_cell's_r²SCAN+rVV10_edges_A": [5.269, 5.059, 5.081], "angles_deg": [90.0, 90.0, 90.0], "gaps_eV": {"r²SCAN+rVV10": 4.39, "PBEsol": 3.83, "LDA": 3.79, "RPBE": 3.93, "TASK": 5.1, "HSE06": 5.53}, "the_polar_phase's_r²SCAN+rVV10_polarisation_across_the_film_uC_per_cm2": 31.7, "its_PBEsol_optical_permittivity": 5.53}, "the_electrodes": {"crystal": "hcp Ru", "face": "Ru(0001)", "r²SCAN+rVV10_bulk_a_b_c_A": [2.699, 2.699, 4.255], "principal_strains_to_fit_the_film_percent": [3.1, 0.4], "atomic_planes": 6, "atoms_in_its_first_plane": {"Ru": 7}}, "on_switching": {"about": "Each polarity has its own lowest interfaces, so these include any change in their bonding or registry, which a real electrode may not follow. The effective screening length is ε₀ times the barrier's change over the displacement field's, and is negative where that bonding outweighs the imperfect screening.", "the_bottom_electrode": {"electron_barrier_with_the_polarisation_pointing_away_less_towards_it_eV": {"the_methods_agree_in_sign": "yes"}}, "the_top_electrode": {"electron_barrier_with_the_polarisation_pointing_away_less_towards_it_eV": {"the_methods_agree_in_sign": "yes"}}, "built-in_voltage_as_the_top's_electron_barrier_less_the_bottom's_interpolated_to_no_displacement_field_V": {"r²SCAN+rVV10": 0.54, "PBEsol": 0.43, "LDA": 0.45, "RPBE": 0.45, "TASK": 0.66, "the_methods_agree_in_sign": "yes"}, "mean_of_the_two_electron_barriers_upwards_less_downwards_eV": {"r²SCAN+rVV10": -0.32, "PBEsol": -0.28, "LDA": -0.28, "RPBE": -0.27, "TASK": -0.34, "the_methods_agree_in_sign": "yes"}, "energy_polarised_upwards_less_downwards_J_per_m2": {"r²SCAN+rVV10": -0.52, "PBEsol": -0.39, "LDA": -0.43, "RPBE": -0.35, "the_methods_agree_in_sign": "yes", "PBEsol_on_a_finer_k-mesh": -0.39}, "r²SCAN+rVV10_voltage_on_the_top_electrode_that_would_make_both_equally_stable_to_first_order_V": 0.86}, "what_the_change_does": {"about": "These are against the same capacitor with no change. The changed face was searched afresh, so they include any change in its reconstruction or registry, which can outweigh a small change's own effect. The O comes from O₂ at 0 K, with no zero-point energy or correction of the molecule's binding.", "without_the_change": "It stays polar, with 112% of the bulk's polarisation across its middle.", "polarised_upwards": {"outcome": "It stays polar, with 118% of the bulk's polarisation across its middle.", "shift_of_the_top's_electron_barrier_eV": {"the_methods_agree_in_sign": "yes"}, "energy_of_the_change_eV_for_each_atom_added": {"r²SCAN+rVV10": -2.72, "PBEsol": -2.53, "LDA": -2.93, "RPBE": -2.1, "the_methods_agree_in_sign": "yes", "PBEsol_on_a_finer_k-mesh": -2.54}}, "polarised_downwards": {"outcome": "It stays polar, with 73% of the bulk's polarisation across its middle.", "shift_of_the_top's_electron_barrier_eV": {"r²SCAN+rVV10": 0.86, "PBEsol": 0.71, "LDA": 0.73, "RPBE": 0.73, "TASK": 0.99, "the_methods_agree_in_sign": "yes"}, "energy_of_the_change_eV_for_each_atom_added": {"r²SCAN+rVV10": -2.35, "PBEsol": -2.25, "LDA": -2.63, "RPBE": -1.85, "the_methods_agree_in_sign": "yes", "PBEsol_on_a_finer_k-mesh": -2.27}}}, "polarised_upwards": {"outcome": "It stays polar, with 118% of the bulk's polarisation across its middle.", "between_the_outermost_cation_planes_A": 14.83, "barriers_at_the_bottom_and_top_eV": {"HSE06's edges on r²SCAN+rVV10's line-up": {"for_electrons": [2.04, 2.56], "for_holes": [3.48, 2.96]}, "r²SCAN+rVV10": {"for_electrons": [1.63, 2.15], "for_holes": [2.75, 2.23]}, "PBEsol": {"for_electrons": [1.39, 1.82], "for_holes": [2.43, 2.0]}, "LDA": {"for_electrons": [1.35, 1.78], "for_holes": [2.43, 2.0]}, "RPBE": {"for_electrons": [1.45, 1.9], "for_holes": [2.47, 2.02]}, "TASK": {"for_electrons": [1.97, 2.59], "for_holes": [3.13, 2.5]}, "PBEsol_on_a_finer_k-mesh": {"for_electrons": [1.38, 1.81], "for_holes": [2.44, 2.01]}}, "r²SCAN+rVV10_in_the_middle": {"upward_polarisation_of_its_structure_at_no_field_uC_per_cm2": 37.2, "upward_displacement_field_uC_per_cm2": 39.0, "strain_across_the_film_percent": 0.1}, "r²SCAN+rVV10_cation_planes_from_the_bottom": {"height_A": [0.0, 2.98, 5.94, 8.91, 11.87, 14.83], "cations'_offset_above_their_layer's_anions_A": [0.18, 0.2, 0.19, 0.19, 0.19, 0.18], "that_offset_in_the_bulk_A": [0.17, 0.17, 0.17, 0.17, 0.17, 0.17], "states_at_the_Fermi_level_per_eV_and_cation": [0.074, 0.0039, 0.00018, 5.4e-05, 0.00069, 0.014], "cations'_mean_Bader_charge_e": [2.58, 2.68, 2.68, 2.68, 2.68, 2.67]}, "r²SCAN+rVV10_interfaces": {"bottom": {"outermost_cations_to_the_electrode's_first_plane_A": 2.9, "that_plane's_buckling_A": 0.17, "outermost_non-metals'_heights_beyond_those_cations_A": {"O": [0.74, 0.84, 0.85, 0.99]}, "contacts_from_the_film_to_the_electrode": [{"pair": "O–Ru", "per_nm2": 10.9, "shortest_and_mean_A": [1.98, 2.17]}, {"pair": "Zr–Ru", "per_nm2": 30.6, "shortest_and_mean_A": [2.97, 3.42]}], "Bader_charge_of_the_electrode's_nearer_half_e_per_nm2": 1.46, "outermost_non-metals'_mean_Bader_charges_e": {"O": -1.25}, "search": "Of 192 structures relaxed on PET-MAD, no other was distinct and low enough to try in DFT."}, "top": {"outermost_cations_to_the_electrode's_first_plane_A": 3.41, "that_plane's_buckling_A": 0.24, "outermost_non-metals'_heights_beyond_those_cations_A": {"O": [-0.09, 0.58, 0.78, 1.07, 1.98, 2.1, 2.2, 2.2]}, "contacts_from_the_film_to_the_electrode": [{"pair": "O–Ru", "per_nm2": 28.4, "shortest_and_mean_A": [2.0, 2.08]}, {"pair": "Zr–Ru", "per_nm2": 13.1, "shortest_and_mean_A": [3.36, 3.62]}], "Bader_charge_of_the_electrode's_nearer_half_e_per_nm2": 6.76, "outermost_non-metals'_mean_Bader_charges_e": {"O": -1.14}, "search": "PET-MAD relaxed 192 structures, and DFT tried 4. In J/m² over the chosen one they had 0.00, 0.00, 0.20, 0.02 in r²SCAN+rVV10, roughly, and -0.01, 0.00, 0.08, 0.13 on PET-MAD."}}, "r²SCAN+rVV10_structure": {"formula": "O52Zr24Ru42", "cell_A": [[-3.504, 6.256, 0.0], [-7.305, 0.0, 0.0], [0.962, 2.723, 31.562]], "only_these_atoms_are_printed": "those from 0.7 Å inside the outermost cations' planes to 3.7 Å outside", "atoms_x_y_z_A": "Ru -5.86 2.97 -2.96; Ru -7.90 4.72 -2.95; Ru -6.36 0.38 -2.92; Ru -3.84 1.17 -2.92; Ru -1.19 2.02 -2.89; Ru -3.30 3.87 -2.84; Ru -5.36 5.62 -2.79; O -7.87 4.51 -0.99; O -1.07 1.63 -0.85; O -5.62 1.07 -0.84; O -3.31 4.21 -0.74; O -5.50 5.37 -0.44; Zr -3.53 6.23 -0.10; Zr -5.21 3.20 -0.07; Zr -7.37 6.24 0.00; Zr -8.98 3.24 0.17; O -3.54 2.01 0.51; Zr -6.77 4.32 14.71; O -8.71 3.49 14.73; Zr -3.29 4.41 14.84; Zr -1.13 1.29 14.86; Zr -4.89 1.42 14.90; O -6.76 0.12 15.40; O -5.05 3.57 15.60; O -2.80 1.08 15.89; O -7.40 4.86 16.80; O -5.08 1.45 16.92; O -2.94 3.92 17.02; O -7.97 2.03 17.03; Ru -1.97 0.88 18.08; Ru -8.54 3.68 18.15; Ru -3.38 5.42 18.26; Ru -4.50 0.07 18.27; Ru -4.06 2.67 18.27; Ru -6.02 4.57 18.31; Ru -6.47 1.80 18.32"}}, "polarised_downwards": {"outcome": "It stays polar, with 73% of the bulk's polarisation across its middle.", "between_the_outermost_cation_planes_A": 14.83, "barriers_at_the_bottom_and_top_eV": {"HSE06's edges on r²SCAN+rVV10's line-up": {"for_electrons": [2.35, 2.9], "for_holes": [3.18, 2.62]}, "r²SCAN+rVV10": {"for_electrons": [1.94, 2.49], "for_holes": [2.45, 1.89]}, "PBEsol": {"for_electrons": [1.66, 2.1], "for_holes": [2.16, 1.72]}, "LDA": {"for_electrons": [1.62, 2.07], "for_holes": [2.16, 1.71]}, "RPBE": {"for_electrons": [1.72, 2.17], "for_holes": [2.2, 1.75]}, "TASK": {"for_electrons": [2.28, 2.96], "for_holes": [2.81, 2.14]}, "PBEsol_on_a_finer_k-mesh": {"for_electrons": [1.66, 2.09], "for_holes": [2.16, 1.73]}}, "upward_field_in_the_film_MV_per_cm": {"r²SCAN+rVV10": 3.8, "PBEsol": 2.9, "LDA": 3.0, "RPBE": 3.0, "TASK": 4.5}, "r²SCAN+rVV10_in_the_middle": {"upward_polarisation_of_its_structure_at_no_field_uC_per_cm2": -23.2, "upward_displacement_field_uC_per_cm2": -21.3, "strain_across_the_film_percent": 0.2}, "r²SCAN+rVV10_cation_planes_from_the_bottom": {"height_A": [0.0, 2.95, 5.91, 8.88, 11.87, 14.83], "cations'_offset_above_their_layer's_anions_A": [-0.18, -0.14, -0.14, -0.14, -0.12, -0.22], "that_offset_in_the_bulk_A": [-0.17, -0.17, -0.17, -0.17, -0.17, -0.17], "states_at_the_Fermi_level_per_eV_and_cation": [0.089, 0.0041, 0.00022, 2.2e-05, 0.00028, 0.0054], "nearest_phase_of_each_layer": ["polar downwards, but distorted", "polar downwards", "polar downwards", "polar downwards", "polar downwards", null], "cations'_mean_Bader_charge_e": [2.54, 2.68, 2.68, 2.68, 2.68, 2.67]}, "r²SCAN+rVV10_interfaces": {"bottom": {"outermost_cations_to_the_electrode's_first_plane_A": 2.84, "that_plane's_buckling_A": 0.17, "outermost_non-metals'_heights_beyond_those_cations_A": {"O": [-0.16, 0.69, 0.79, 0.83]}, "contacts_from_the_film_to_the_electrode": [{"pair": "O–Ru", "per_nm2": 6.6, "shortest_and_mean_A": [2.04, 2.08]}, {"pair": "Zr–Ru", "per_nm2": 30.6, "shortest_and_mean_A": [3.0, 3.39]}], "Bader_charge_of_the_electrode's_nearer_half_e_per_nm2": -0.45, "outermost_non-metals'_mean_Bader_charges_e": {"O": -1.28}, "search": "PET-MAD relaxed 192 structures, and DFT tried 4. In J/m² over the chosen one they had 0.01, 0.00, 0.11, 0.26 in r²SCAN+rVV10, roughly, and -0.00, 0.00, 0.07, 0.27 on PET-MAD."}, "top": {"outermost_cations_to_the_electrode's_first_plane_A": 3.58, "that_plane's_buckling_A": 0.15, "outermost_non-metals'_heights_beyond_those_cations_A": {"O": [0.2, 0.52, 0.61, 2.18, 2.25, 2.31, 2.36, 2.39]}, "contacts_from_the_film_to_the_electrode": [{"pair": "O–Ru", "per_nm2": 32.8, "shortest_and_mean_A": [2.0, 2.04]}, {"pair": "Zr–Ru", "per_nm2": 8.8, "shortest_and_mean_A": [3.6, 3.74]}], "the_film_is_reconstructed_here": "Its atoms under the outermost cations lie up to 0.9 Å from the bulk's sites.", "Bader_charge_of_the_electrode's_nearer_half_e_per_nm2": 7.77, "outermost_non-metals'_mean_Bader_charges_e": {"O": -1.06}, "search": "PET-MAD relaxed 192 structures, and DFT tried 4. In J/m² over the chosen one they had 0.00, 0.13, 0.28, 0.27 in r²SCAN+rVV10, roughly, and 0.00, 0.13, 0.15, 0.20 on PET-MAD."}}, "r²SCAN+rVV10_structure": {"formula": "O52Zr24Ru42", "cell_A": [[-3.504, 6.256, 0.0], [-7.305, 0.0, 0.0], [-0.201, 2.575, 31.705]], "only_these_atoms_are_printed": "those from 0.7 Å inside the outermost cations' planes to 3.7 Å outside", "atoms_x_y_z_A": "Ru -8.23 2.19 -2.91; Ru -6.13 0.41 -2.86; Ru -2.92 3.92 -2.85; Ru -5.55 3.03 -2.84; Ru -3.47 1.32 -2.84; Ru -7.67 4.88 -2.82; Ru -4.86 5.85 -2.74; O -5.77 2.83 -0.83; O -7.84 4.64 -0.79; O -4.20 6.13 -0.69; Zr -5.90 4.89 -0.09; Zr -9.73 4.95 -0.05; Zr -7.55 1.94 0.03; Zr -4.05 1.98 0.12; O -2.12 2.73 0.16; O -5.75 0.72 0.55; O -7.26 4.08 14.14; Zr -8.96 2.96 14.68; Zr -5.54 3.05 14.81; Zr -7.15 6.02 14.85; Zr -3.54 5.98 14.96; O -7.29 1.77 15.03; O -4.63 1.40 15.31; O -9.15 4.97 15.35; O -5.32 5.10 15.44; O -7.27 5.94 17.00; O -1.76 2.09 17.07; O -6.32 3.10 17.14; O -6.87 0.24 17.18; O -3.71 3.86 17.22; Ru -7.42 1.82 18.31; Ru -2.81 0.83 18.39; Ru -8.74 6.25 18.41; Ru -6.84 4.58 18.43; Ru -2.15 3.55 18.43; Ru -4.81 2.70 18.44; Ru -4.17 5.38 18.46"}}, "run_times": ["r²SCAN+rVV10 relaxation of the film's bulk crystal in VASP (12 atoms): 715 s on 32 vCPUs (AMD EPYC).", "r²SCAN+rVV10, PBEsol, LDA, RPBE, TASK band edges of the film's bulk crystal in VASP (12 atoms): 106 s on 32 vCPUs (AMD EPYC).", "HSE06 band edges of the film's bulk crystal in VASP (12 atoms): 2,530 s on 32 vCPUs (AMD EPYC).", "r²SCAN+rVV10 Berry phases and PBEsol optical permittivity of the film's bulk crystal in VASP (12 atoms): 964 s on 32 vCPUs (AMD EPYC).", "r²SCAN+rVV10 relaxation of an electrode's bulk crystal in VASP (2 atoms): 217 s on 16 vCPUs (AMD EPYC).", "r²SCAN+rVV10 relaxation and single points of a molecule in VASP (2 atoms): 313 s on 16 vCPUs (AMD EPYC).", "search for an interface's structure with the learned potential PET-MAD, 4 runs (78 to 82 atoms): 400 to 578 s each on 32 vCPUs (AMD EPYC).", "first relaxation of a capacitor with the learned potential PET-MAD, 15 runs (90 to 118 atoms): 12 to 24 s each on 8 vCPUs (AMD EPYC, Intel Xeon).", "r²SCAN+rVV10 relaxation of a capacitor in VASP, with steps from PET-MAD, 15 runs (90 to 118 atoms): 1,288 to 4,059 s each on 32 vCPUs (AMD EPYC, Intel Xeon).", "r²SCAN+rVV10 single point of a capacitor in VASP, with Bader charges by critic2, 3 runs (114 to 118 atoms): 679 to 1,123 s each on 32 vCPUs (AMD EPYC, Intel Xeon).", "PBEsol, LDA, RPBE single points of a capacitor in VASP, 3 runs (114 to 118 atoms): 771 to 1,164 s each on 32 vCPUs (AMD EPYC, Intel Xeon).", "PBEsol single point of a capacitor in VASP, 3 runs (114 to 118 atoms): 878 to 1,084 s each on 32 vCPUs (AMD EPYC, Intel Xeon).", "r²SCAN+rVV10 single point of a capacitor with spin in VASP, 3 runs (114 to 118 atoms): 1,631 to 3,705 s each on 32 vCPUs (AMD EPYC).", "TASK single point of a capacitor in VASP, 3 runs (114 to 118 atoms): 868 to 1,017 s each on 32 vCPUs (AMD EPYC).", "r²SCAN+rVV10 band edges and Berry phase of a crystal that repeats the film's middle in VASP, 3 runs (12 atoms): 80 to 159 s each on 32 vCPUs (AMD EPYC, Intel Xeon)."]}